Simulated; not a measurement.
{"formula": "MnAlTe4", "space_group": "P2/m", "property": "magnetic ground state among collinear orders", "method": {"name": "r²SCAN+rVV10", "program": "dft", "known_error": "On metals of V to Ni other than oxides and halides in our tests, it told rightly whether a magnet has a net moment or is an antiferromagnet in 82 of 96, made strong magnets' net moments 14% too large on average, and gave moments to 13 of 22 that have no magnetic order. Its competing phases and elements may have used any of our builds. Put on one zero, their energies agreed within 0.13 meV per atom in nine of ten, but about one magnetic run in fifty ended in another state."}, "notes": ["The moments are spins alone, and a site's is that within a sphere whose radius is about 0.4 of its atom's shortest bond.", "A label such as Te1 counts that element's sites, in the structure's order.", "The values with spin–orbit coupling rest on a further run, with no atom moved and the spins started along c. All the others leave it out.", "Plain r²SCAN's moments in the antiferromagnetic metals that we tested were about right where the measured ones are large, but 1 to 2 μB too high where those are about 2 μB or less. Plain r²SCAN also gives moments, small or large, to many metals that have no magnetic order."], "caution": "Some of these results are doubtful; see the notes after them.", "values": {"magnetic_order": "antiferromagnetic", "kind_of_order_is_decided_in_this_method": false, "net_moment_μB_per_formula_unit": 0.0, "site_moments_μB": {"Mn": [3.5, -3.5], "Al": [0.03, -0.03, 0.0], "Te1": [0.1, -0.1], "Te2": [0.16, -0.16]}, "with_spin_orbit": {"sizes_of_spin_moments_μB": {"Mn": 3.5, "Te": 0.12}}, "without_it_on_the_same_k_points": {"sizes_of_spin_moments_μB": {"Mn": 3.49, "Te": 0.13}}, "list_of_orders": [{"order": "the ground state's order (spins opposed in none of the Mn–Mn pairs at 3.93 Å, none at 5.96 Å and half at 6.86 Å)", "energy_meV_per_magnetic_atom": -4.8}, {"order": "spins opposed in none of the Mn–Mn pairs at 3.93 Å, none at 5.96 Å and all at 6.86 Å", "energy_meV_per_magnetic_atom": -0.7}, {"order": "parallel spins", "energy_meV_per_magnetic_atom": 0}, {"order": "spins opposed in none of the Mn–Mn pairs at 3.93 Å, half at 5.96 Å and half at 6.86 Å", "energy_meV_per_magnetic_atom": 4.9}, {"order": "spins opposed in all of the Mn–Mn pairs at 3.93 Å, none at 5.96 Å and all at 6.86 Å", "energy_meV_per_magnetic_atom": 51}]}, "structure": {"cell": {"a": 6.018, "b": 3.909, "c": 6.833, "beta": 90.7}, "sites": [["Mn", "1a", 0, 0, 0], ["Al", "1f", 0, 0.5, 0.5], ["Te", "2m", 0.2589, 0, 0.678], ["Te", "2n", 0.25, 0.5, 0.1633]], "relaxed_in": "r²SCAN+rVV10", "starting_structure": "a calculated one from the Alexandria database"}, "ground_state": {"method": "r²SCAN+rVV10", "program": "dft", "energy_above_hull_meV_per_atom": 74}, "notes_on_the_results": {"notes": ["By their coarse meshes of k-points, the list's energies can be several meV off.", "The magnetic order is undecided, since the lowest states are too close to rank with confidence. One of them has a net moment of 2.7 μB per formula unit, and the values are for another. Spins are parallel out to 6.02 Å, and opposed in half of the Mn–Mn pairs at 6.83 Å and in none at 7.18 Å. The spins form (001) layers 6.8 Å apart, two up and two down.", "This is the lowest state found from ten collinear starts. The list's distances and energies, per Mn, are from rougher runs with fewer k-points, on the structure to which parallel spins first relaxed. With the two compared states relaxed and with the full k-points, this state lies 0.4 meV per Mn below parallel spins. The list leaves out further states, from +17.8 up.", "In its magnetic order, a distortion shifts atoms by up to 0.03 Å, which is averaged out in the structure that is given."]}}